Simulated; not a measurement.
{"subject": "Diffusion of Ta along the Σ11 (113)[1-10] symmetric tilt boundary of Mo (bcc)", "series": ["Solutes and the host's own atoms diffusing along the Σ11 (113)[1-10] symmetric tilt boundary of Mo (bcc), in which the moving element changes", "Diffusion of Ta along grain boundaries of Mo (bcc), in which the boundary changes", "Diffusion of Ta along the Σ11 (113)[1-10] symmetric tilt boundary of metals, in which the host changes"], "method": "Plane-wave PAW r²SCAN, at a cutoff of 450 eV, with no spin–orbit coupling, zero-point energy, tunnelling or entropy. The periodic cell has 168 sites and one defect, 10.0 Å from its images. Its size is fixed, as are the atoms at its second boundary, 13.6 Å away. The perfect crystal's cell has 128 sites, and meshes that are about as dense. A learned potential proposed the defect's forms and the hops between them, some of several atoms at once, within about 4.5 Å of the boundary. An optimiser of ours then relaxed on r²SCAN's forces the forms that might be lowest, and the forms and saddles of the lowest routes, aiming at 0.03 eV/Å, on 4 k-points and with a Gaussian smearing of 0.25 eV. Those runs had no spin. It passed by those of the host's hops that the potential, corrected by the case's DFT results, put about 0.3 eV or more under their route's top. Hops in which atoms pass from site to site in a ring round the cell were left out. Each relaxed hop was traced from end to end, in steps that move no atom by more than about 1 Å, so a short one may have no points but its ends and its top. No frequencies were calculated. Each energy is a single point on 22 k-points, with a search for lower electronic states, extrapolated from a smearing of 0.15 eV. There the program solves a few k-points and interpolates to the rest, and the search's trials take a coarser mesh. The other methods are such single points on r²SCAN's deciding structures, on 22 k-points, scaled to their own volume of Mo: PBEsol (300 eV, lengths × 0.9932) and RPBE (300 eV, lengths × 1.008). Lengths, charges and moments are r²SCAN's. A route is a chain of hops that carries Ta on without end, at least partly along the named direction, and its migration barrier is its highest point over that defect's lowest form. A guest and its vacancy or extra atom travel together, within about half the cell's width, so routes on which they part are left out. Each activation energy counts from the lowest state in its own cell, so where the boundary binds the mover it can have a higher one than the crystal and still carry more. An activation energy adds the cost of forming that defect from the lowest state of Ta in the same cell, with the host's atoms taken from or given to the perfect crystal.", "known_errors": "In random cases without a gap, a second search, twice as hard and on another potential, changed the easiest direction's value by 0.03 eV on average (2% of the mean value), and by over 0.1 eV in 4 of 32, and the other direction's by 0.02 eV on average (1% of the mean value), and by over 0.1 eV in 3 of 32. In tests, mostly of metals' grain boundaries, a new search in a cell of about twice the area changed the easiest direction's value by 0.15 eV on average (8% of the mean value), and by over 0.1 eV in 7 of 12, and the other direction's by 0.13 eV on average (6% of the mean value), and by over 0.1 eV in 3 of 11. One ordered boundary or interface at 0 K isn't a real one, which is more disordered and has many routes.", "lab_check": "This sort missed its lab check, of activation energies in metals. Differences between guests in one metal were off by 0.41 eV, or 148% of their measured size. Differences between metals' self-diffusion were off by 0.50 eV, or 54% of their measured size. Most guests' measurements are of the triple product, which includes segregation, and were compared with the route's top over the guest in the perfect crystal. The median of three of our higher-energy boundaries stood for a polycrystal. Each was taken in its easiest direction, though a real polycrystal needs the harder ones too.", "clean_boundary": {"method": "r²SCAN", "crystal": "bcc", "sigma": 11, "disorientation_deg": 50.48, "energy_J_m2": 2.032, "excess_volume_A": 0.28, "work_of_separation_J_m2": 4.6, "roomiest_hole_radius_A": 2.22, "roomiest_hole_radius_in_the_bulk_A": 1.76, "repeat_in_coincidence_cells": 1, "found_by": "A search of 5,109 trials on interatomic potentials, ranked by the learned PET-MAD, varied the grains' slide, the boundary's number of atoms and its repeat, at the crystal's composition. r²SCAN relaxed the lowest candidates, and this is the lowest of those that ended soundly, or the simplest that ties with it."}, "doubts": ["Some of these results are doubtful; see the notes after them."], "in_the_perfect_crystal": [{"defect": "Ta on a site", "searched": {"PET-MAD": {"starts": 5, "forms": 1}, "r²SCAN": {"forms": 1}}, "forms": [{"form": "A", "Ta": {"neighbours_A": {"Mo": [2.75, 2.75, 2.75, 2.75, 2.75, 2.75, 2.75, 2.75, 3.15, 3.15, 3.15, 3.15, 3.15, 3.16]}, "next_atom_beyond_those_A": 4.46, "Voronoi_volume_A3": 15.9, "from_the_nearest_Mo_site_A": 0.0, "Bader_charge_e": 0.61}, "over_the_lowest_form_eV": {"r²SCAN": 0.0}}], "lowest_form_over_the_lowest_state_of_Ta_here_eV": {"r²SCAN": 0.0, "PBEsol": 0.0, "RPBE": 0.0}}, {"defect": "Ta in place of Mo, with one Mo vacancy", "searched": {"PET-MAD": {"starts": 25, "forms": 6, "paths": 16}, "r²SCAN": {"forms": 5, "paths": 3, "further_tops_looked_at": 1}}, "forms": [{"form": "A", "Ta": {"neighbours_A": {"Mo": [2.75, 2.75, 2.75, 2.75, 2.75, 2.75, 2.76, 2.77, 3.15, 3.15, 3.15, 3.15, 3.16, 3.16]}, "next_atom_beyond_those_A": 4.46, "Voronoi_volume_A3": 16.0, "from_the_nearest_Mo_site_A": 0.0, "Bader_charge_e": 0.61}, "emptiest_Mo_site_before_it_was_emptied": {"neighbours_A": {"Mo": [2.73, 2.73, 2.73, 2.73, 2.73, 2.73, 2.73, 2.73, 3.15, 3.15, 3.15, 3.15, 3.15, 3.15]}, "next_atom_beyond_those_A": 4.46, "Voronoi_volume_A3": 15.6}, "nearest_atom_to_that_site_now_A": 2.7, "Ta_to_that_A": 5.22, "over_the_lowest_form_eV": {"r²SCAN": 0.0}}, {"form": "B", "Ta": {"neighbours_A": {"Mo": [2.75, 2.75, 2.75, 2.75, 2.75, 2.75, 2.76, 2.76, 3.15, 3.15, 3.15, 3.15, 3.16, 3.16]}, "next_atom_beyond_those_A": 4.45, "Voronoi_volume_A3": 15.9, "from_the_nearest_Mo_site_A": 0.01, "Bader_charge_e": 0.62}, "emptiest_Mo_site_before_it_was_emptied": {"neighbours_A": {"Mo": [2.73, 2.73, 2.73, 2.73, 2.73, 2.73, 2.73, 2.73, 3.15, 3.15, 3.15, 3.15, 3.15, 3.15]}, "next_atom_beyond_those_A": 4.46, "Voronoi_volume_A3": 15.6}, "nearest_atom_to_that_site_now_A": 2.7, "Ta_to_that_A": 4.44, "over_the_lowest_form_eV": {"r²SCAN": 0.01}}, {"form": "C", "Ta": {"neighbours_A": {"Mo": [2.75, 2.75, 2.75, 2.75, 2.75, 2.75, 2.76, 2.76, 3.15, 3.15, 3.15, 3.16, 3.16, 3.16]}, "next_atom_beyond_those_A": 4.45, "Voronoi_volume_A3": 16.0, "from_the_nearest_Mo_site_A": 0.01, "Bader_charge_e": 0.61}, "emptiest_Mo_site_before_it_was_emptied": {"neighbours_A": {"Mo": [2.73, 2.73, 2.73, 2.73, 2.73, 2.73, 2.73, 2.73, 3.15, 3.15, 3.15, 3.15, 3.15, 3.15]}, "next_atom_beyond_those_A": 4.46, "Voronoi_volume_A3": 15.6}, "nearest_atom_to_that_site_now_A": 2.68, "Ta_to_that_A": 5.45, "over_the_lowest_form_eV": {"r²SCAN": 0.05}}, {"form": "D", "Ta": {"neighbours_A": {"Mo": [2.73, 2.73, 2.73, 2.76, 2.77, 2.77, 2.82, 3.1, 3.1, 3.1, 3.19, 3.19, 3.19]}, "next_atom_beyond_those_A": 4.37, "Voronoi_volume_A3": 17.7, "from_the_nearest_Mo_site_A": 0.08, "Bader_charge_e": 0.65}, "emptiest_Mo_site_before_it_was_emptied": {"neighbours_A": {"Mo": [2.73, 2.73, 2.73, 2.73, 2.73, 2.73, 2.73, 2.73, 3.15, 3.15, 3.15, 3.15, 3.15, 3.15]}, "next_atom_beyond_those_A": 4.46, "Voronoi_volume_A3": 15.6}, "nearest_atom_to_that_site_now_A": 2.65, "Ta_to_that_A": 2.65, "over_the_lowest_form_eV": {"r²SCAN": 0.06}}], "lowest_form_over_the_lowest_state_of_Ta_here_eV": {"r²SCAN": 3.06, "PBEsol": 2.98, "RPBE": 2.76}, "main_hops": [{"hop": 1, "between_forms": ["D", "D"], "atoms_that_move_A": [["Ta", 2.56]], "Ta_at_the_top": {"neighbours_A": {"Mo": [2.7, 2.7, 2.7, 2.7, 2.7, 2.7]}, "next_atom_beyond_those_A": 3.39, "Voronoi_volume_A3": 19.8, "Bader_charge_e": 0.66}, "top_over_its_two_ends_eV": {"r²SCAN": [1.34, 1.34]}, "top_over_the_lowest_form_eV": {"r²SCAN": 1.4}}, {"hop": 2, "between_forms": ["B", "D"], "atoms_that_move_A": [["Mo", 2.68]], "Mo_at_the_top": {"neighbours_A": {"Mo": [2.65, 2.66, 2.66, 2.7, 2.71, 2.71]}, "next_atom_beyond_those_A": 3.19, "Voronoi_volume_A3": 19.3, "Bader_charge_e": 0.11}, "top_over_its_two_ends_eV": {"r²SCAN": [1.41, 1.37]}, "top_over_the_lowest_form_eV": {"r²SCAN": 1.42}}], "lowest_route_in_any_direction": {"hops_in_a_repeat": 7, "repeat_A": 2.74, "highest_hop": 2, "migration_barrier_eV": {"r²SCAN": 1.42, "PBEsol": 1.32, "RPBE": 1.26}}}, {"defect": "Ta as an interstitial, or on a site beside an interstitial Mo atom", "not_calculated": "The learned potential put this defect's forms, and any routes that it found, over 1 eV above another's."}], "at_the_boundary": [{"defect": "Ta on a site", "searched": {"PET-MAD": {"starts": 34, "forms": 19}, "r²SCAN": {"forms": 1}}, "forms": [{"form": "A", "Ta": {"height_A": 0.24, "neighbours_A": {"Mo": [2.71, 3.0, 3.0, 3.02, 3.09, 3.09, 3.12, 3.14, 3.18, 3.2, 3.2, 3.28, 3.28, 3.28, 3.28]}, "next_atom_beyond_those_A": 3.68, "Voronoi_volume_A3": 20.1, "from_the_nearest_Mo_site_A": 0.18, "Bader_charge_e": 0.84}, "over_the_lowest_form_eV": {"r²SCAN": 0.0}}], "lowest_form_over_the_lowest_state_of_Ta_here_eV": {"r²SCAN": 0.0, "PBEsol": 0.0, "RPBE": 0.0}}, {"defect": "Ta in place of Mo, with one Mo vacancy", "searched": {"PET-MAD": {"starts": 292, "forms": 307, "paths": 413}, "r²SCAN": {"forms": 15, "paths": 8, "further_tops_looked_at": 8}}, "forms": [{"form": "A", "Ta": {"height_A": 1.28, "neighbours_A": {"Mo": [2.74, 2.89, 2.91, 2.91, 2.99, 2.99, 3.02, 3.02, 3.15, 3.28, 3.28, 3.28]}, "next_atom_beyond_those_A": 3.6, "Voronoi_volume_A3": 20.0, "from_the_nearest_Mo_site_A": 0.72, "Bader_charge_e": 0.67}, "emptiest_Mo_site_before_it_was_emptied": {"height_A": 0.16, "neighbours_A": {"Mo": [2.47, 2.52, 2.69, 2.69, 2.69, 2.69, 2.78, 2.97, 2.98, 2.98, 2.98]}, "next_atom_beyond_those_A": 4.09, "Voronoi_volume_A3": 15.1}, "nearest_atom_to_that_site_now_A": 1.78, "Ta_to_that_A": 1.78, "over_the_lowest_form_eV": {"r²SCAN": 0.0}}, {"form": "B", "Ta": {"height_A": 0.25, "neighbours_A": {"Mo": [2.74, 2.87, 2.89, 2.93, 3.04, 3.08, 3.08, 3.12, 3.16, 3.22, 3.24, 3.27, 3.31, 3.34]}, "next_atom_beyond_those_A": 3.58, "Voronoi_volume_A3": 19.6, "from_the_nearest_Mo_site_A": 0.18, "Bader_charge_e": 0.74}, "emptiest_Mo_site_before_it_was_emptied": {"height_A": 0.16, "neighbours_A": {"Mo": [2.47, 2.52, 2.69, 2.69, 2.69, 2.69, 2.78, 2.97, 2.98, 2.98, 2.98]}, "next_atom_beyond_those_A": 4.09, "Voronoi_volume_A3": 15.1}, "nearest_atom_to_that_site_now_A": 2.0, "Ta_to_that_A": 2.91, "over_the_lowest_form_eV": {"r²SCAN": 0.08}}, {"form": "C", "Ta": {"height_A": 1.68, "neighbours_A": {"Mo": [2.73, 2.88, 2.9, 2.9, 2.99, 2.99, 3.0, 3.0, 3.13, 3.27, 3.27, 3.3, 3.56]}, "next_atom_beyond_those_A": 3.92, "Voronoi_volume_A3": 19.8, "from_the_nearest_Mo_site_A": 0.65, "Bader_charge_e": 0.66}, "emptiest_Mo_site_before_it_was_emptied": {"height_A": 0.16, "neighbours_A": {"Mo": [2.47, 2.52, 2.69, 2.69, 2.69, 2.69, 2.78, 2.97, 2.98, 2.98, 2.98]}, "next_atom_beyond_those_A": 4.09, "Voronoi_volume_A3": 15.1}, "nearest_atom_to_that_site_now_A": 1.89, "Ta_to_that_A": 1.89, "over_the_lowest_form_eV": {"r²SCAN": 0.11}}, {"form": "D", "Ta": {"height_A": 3.22, "neighbours_A": {"Mo": [2.61, 2.72, 2.72, 2.73, 2.74, 2.8, 2.83, 2.94, 3.09, 3.15, 3.16, 3.18, 3.2]}, "next_atom_beyond_those_A": 3.77, "Voronoi_volume_A3": 16.3, "from_the_nearest_Mo_site_A": 0.11, "Bader_charge_e": 0.58}, "emptiest_Mo_site_before_it_was_emptied": {"height_A": 0.16, "neighbours_A": {"Mo": [2.47, 2.52, 2.69, 2.69, 2.69, 2.69, 2.78, 2.97, 2.98, 2.98, 2.98]}, "next_atom_beyond_those_A": 4.09, "Voronoi_volume_A3": 15.1}, "nearest_atom_to_that_site_now_A": 1.91, "Ta_to_that_A": 4.05, "over_the_lowest_form_eV": {"r²SCAN": 0.52}}, {"form": "E", "Ta": {"height_A": 0.31, "neighbours_A": {"Mo": [2.54, 2.56, 2.61, 2.73, 2.79, 2.8, 2.82, 2.98, 3.01, 3.06, 3.06]}, "next_atom_beyond_those_A": 4.17, "Voronoi_volume_A3": 16.0, "from_the_nearest_Mo_site_A": 0.21, "Bader_charge_e": 0.35}, "emptiest_Mo_site_before_it_was_emptied": {"height_A": 1.46, "neighbours_A": {"Mo": [2.58, 2.58, 2.67, 2.67, 2.69, 2.69, 2.72, 2.91, 3.02, 3.16, 3.16, 3.27, 3.27]}, "next_atom_beyond_those_A": 3.91, "Voronoi_volume_A3": 15.4}, "nearest_atom_to_that_site_now_A": 1.35, "Ta_to_that_A": 2.49, "host_atoms_well_off_their_sites": 1, "over_the_lowest_form_eV": {"r²SCAN": 1.9}}, {"form": "F", "Ta": {"height_A": 2.0, "neighbours_A": {"Mo": [2.53, 2.59, 2.76, 2.82, 2.85, 2.95, 3.06, 3.06, 3.1]}, "next_atom_beyond_those_A": 3.24, "Voronoi_volume_A3": 18.8, "from_the_nearest_Mo_site_A": 0.16, "Bader_charge_e": 0.53}, "emptiest_Mo_site_before_it_was_emptied": {"height_A": 3.32, "neighbours_A": {"Mo": [2.58, 2.67, 2.71, 2.71, 2.73, 2.73, 2.75, 2.79, 3.12, 3.13, 3.13, 3.18, 3.18]}, "next_atom_beyond_those_A": 4.0, "Voronoi_volume_A3": 15.6}, "nearest_atom_to_that_site_now_A": 2.54, "Ta_to_that_A": 2.56, "over_the_lowest_form_eV": {"r²SCAN": 2.09}}], "lowest_form_over_the_lowest_state_of_Ta_here_eV": {"r²SCAN": 1.38, "PBEsol": 1.39, "RPBE": 1.31}, "main_hops": [{"hop": 1, "between_forms": ["F", "one that isn't listed"], "atoms_that_move_A": [["Mo", 1.24]], "Mo_at_the_top": {"height_A": 1.45, "neighbours_A": {"Mo": [2.64, 2.68, 2.75, 2.79, 2.79, 2.87, 2.89, 3.03, 3.14], "Ta": [2.88]}, "next_atom_beyond_those_A": 3.57, "Voronoi_volume_A3": 18.7, "Bader_charge_e": -0.0}, "top_over_the_lowest_form_eV": {"r²SCAN": 2.27}}, {"hop": 2, "between_forms": ["F", "D"], "atoms_that_move_A": [["Ta", 2.48], ["Mo", 1.96]], "Ta_at_the_top": {"height_A": 2.2, "neighbours_A": {"Mo": [2.59, 2.61, 2.73, 2.8, 2.8, 2.94, 2.94, 3.12, 3.17]}, "next_atom_beyond_those_A": 3.51, "Voronoi_volume_A3": 19.3, "Bader_charge_e": 0.52}, "top_over_its_two_ends_eV": {"r²SCAN": [0.21, 1.79]}, "top_over_the_lowest_form_eV": {"r²SCAN": 2.31}}, {"hop": 3, "between_forms": ["E", "C"], "atoms_that_move_A": [["Mo", 2.71], ["Ta", 1.84], ["Mo", 1.43]], "Ta_at_the_top": {"height_A": 0.34, "neighbours_A": {"Mo": [2.55, 2.56, 2.72, 2.8, 2.81, 2.82, 2.9, 2.91, 3.01, 3.03, 3.17]}, "next_atom_beyond_those_A": 3.76, "Voronoi_volume_A3": 16.7, "Bader_charge_e": 0.45}, "top_over_its_two_ends_eV": {"r²SCAN": [0.57, 2.36]}, "top_over_the_lowest_form_eV": {"r²SCAN": 2.47}}, {"hop": 4, "between_forms": ["one that isn't listed", "one that isn't listed"], "atoms_that_move_A": [["Mo", 1.85], ["Ta", 1.62]], "Ta_at_the_top": {"height_A": 1.34, "neighbours_A": {"Mo": [2.59, 2.59, 2.65, 2.65, 2.83, 2.97, 3.13, 3.13, 3.13, 3.21, 3.28, 3.29, 3.29]}, "next_atom_beyond_those_A": 4.15, "Voronoi_volume_A3": 17.6, "Bader_charge_e": 0.49}, "top_over_the_lowest_form_eV": {"r²SCAN": 2.48}}], "lowest_route_along_[1-10]": {"hops_in_a_repeat": 10, "repeat_A": {"[1-10]": 4.46, "[33-2]": 0.0}, "highest_hop": 2, "migration_barrier_eV": {"r²SCAN": 2.31, "PBEsol": 2.22, "RPBE": 2.09}}, "lowest_route_along_[33-2]": {"hops_in_a_repeat": 20, "repeat_A": {"[1-10]": 2.23, "[33-2]": 7.39}, "highest_hop": 4, "migration_barrier_eV": {"r²SCAN": 2.48, "PBEsol": 2.4, "RPBE": 2.25}}}, {"defect": "Ta as an interstitial, or on a site beside an interstitial Mo atom", "searched": {"PET-MAD": {"starts": 252, "forms": 132, "paths": 1327}, "r²SCAN": {"forms": 22, "paths": 13, "further_tops_looked_at": 36}}, "forms": [{"form": "A", "Ta": {"height_A": 0.49, "neighbours_A": {"Mo": [2.71, 2.75, 2.85, 2.87, 2.99, 3.02, 3.05, 3.07, 3.17, 3.23, 3.25, 3.32, 3.34, 3.38]}, "next_atom_beyond_those_A": 3.46, "Voronoi_volume_A3": 19.1, "from_the_nearest_Mo_site_A": 0.15, "Bader_charge_e": 0.77}, "Mo_atom_farthest_off_a_site": {"height_A": 1.11, "neighbours_A": {"Mo": [2.44, 2.49, 2.6, 2.6, 2.62, 2.67, 2.69, 2.91, 3.04]}, "next_atom_beyond_those_A": 3.29, "Voronoi_volume_A3": 14.9, "from_the_nearest_Mo_site_A": 1.36}, "Ta_to_that_A": 4.82, "host_atoms_well_off_their_sites": 3, "over_the_lowest_form_eV": {"r²SCAN": 0.0}}, {"form": "B", "Ta": {"height_A": 2.55, "neighbours_A": {"Mo": [2.72, 2.79, 2.82, 2.88, 2.97, 2.97, 2.99, 3.0, 3.04, 3.13, 3.17, 3.27, 3.33, 3.41, 3.42]}, "next_atom_beyond_those_A": 4.16, "Voronoi_volume_A3": 18.4, "from_the_nearest_Mo_site_A": 0.2, "Bader_charge_e": 0.75}, "Mo_atom_farthest_off_a_site": {"height_A": 0.39, "neighbours_A": {"Mo": [2.46, 2.52, 2.58, 2.69, 2.71, 2.86, 2.99, 3.01, 3.03, 3.09], "Ta": [3.04]}, "next_atom_beyond_those_A": 3.92, "Voronoi_volume_A3": 15.8, "from_the_nearest_Mo_site_A": 1.35}, "Ta_to_that_A": 3.04, "host_atoms_well_off_their_sites": 3, "over_the_lowest_form_eV": {"r²SCAN": 0.04}}, {"form": "C", "Ta": {"height_A": 0.19, "neighbours_A": {"Mo": [2.68, 3.0, 3.03, 3.05, 3.09, 3.12, 3.15, 3.16, 3.2, 3.2, 3.24, 3.25, 3.25, 3.27, 3.34, 3.34]}, "next_atom_beyond_those_A": 3.78, "Voronoi_volume_A3": 20.1, "from_the_nearest_Mo_site_A": 0.24, "Bader_charge_e": 0.87}, "Mo_atom_farthest_off_a_site": {"height_A": 0.19, "neighbours_A": {"Mo": [2.44, 2.56, 2.58, 2.6, 2.68, 2.7, 2.76]}, "next_atom_beyond_those_A": 3.15, "Voronoi_volume_A3": 16.1, "from_the_nearest_Mo_site_A": 1.27}, "Ta_to_that_A": 5.59, "host_atoms_well_off_their_sites": 2, "over_the_lowest_form_eV": {"r²SCAN": 0.06}}, {"form": "D", "Ta": {"height_A": 0.5, "neighbours_A": {"Mo": [2.49, 2.6, 2.61, 2.76, 2.76, 2.93, 2.99, 2.99, 3.01, 3.02, 3.19]}, "next_atom_beyond_those_A": 3.77, "Voronoi_volume_A3": 16.5, "from_the_nearest_Mo_site_A": 1.24, "Bader_charge_e": 0.38}, "Mo_atom_farthest_off_a_site": {"height_A": 1.1, "neighbours_A": {"Mo": [2.44, 2.48, 2.57, 2.62, 2.62, 2.68, 2.68, 2.91, 3.02]}, "next_atom_beyond_those_A": 3.33, "Voronoi_volume_A3": 14.9, "from_the_nearest_Mo_site_A": 1.39}, "Ta_to_that_A": 5.16, "host_atoms_well_off_their_sites": 2, "over_the_lowest_form_eV": {"r²SCAN": 0.71}}, {"form": "E", "Ta": {"height_A": 0.96, "neighbours_A": {"Mo": [2.35, 2.58, 2.64, 2.64, 2.69, 2.78, 2.89, 2.89]}, "next_atom_beyond_those_A": 3.17, "Voronoi_volume_A3": 15.6, "from_the_nearest_Mo_site_A": 1.42, "Bader_charge_e": 0.43}, "host_atoms_well_off_their_sites": 1, "over_the_lowest_form_eV": {"r²SCAN": 1.27}}, {"form": "F", "Ta": {"height_A": 0.03, "neighbours_A": {"Mo": [2.4, 2.48, 2.54, 2.64, 2.65, 2.7, 2.74, 3.04, 3.06]}, "next_atom_beyond_those_A": 3.57, "Voronoi_volume_A3": 15.3, "from_the_nearest_Mo_site_A": 1.82, "Bader_charge_e": 0.22}, "over_the_lowest_form_eV": {"r²SCAN": 2.1}}], "lowest_form_over_the_lowest_state_of_Ta_here_eV": {"r²SCAN": 1.31, "PBEsol": 1.34, "RPBE": 1.26}, "main_hops": [{"hop": 1, "between_forms": ["E", "F"], "atoms_that_move_A": [["Ta", 2.59]], "Ta_at_the_top": {"height_A": 0.03, "neighbours_A": {"Mo": [2.4, 2.48, 2.54, 2.64, 2.65, 2.7, 2.74, 3.04, 3.06]}, "next_atom_beyond_those_A": 3.57, "Voronoi_volume_A3": 15.3, "Bader_charge_e": 0.22}, "top": "Its higher end, as no barrier was found between the two.", "top_over_its_two_ends_eV": {"r²SCAN": [0.82, 0.0]}, "top_over_the_lowest_form_eV": {"r²SCAN": 2.1}}, {"hop": 2, "between_forms": ["C", "D"], "atoms_that_move_A": [["Mo", 3.15], ["Ta", 2.57], ["Mo", 1.56], ["Mo", 1.41], ["Mo", 1.32]], "Ta_at_the_top": {"height_A": 0.22, "neighbours_A": {"Mo": [2.39, 2.48, 2.53, 2.63, 2.67, 2.68, 2.9]}, "next_atom_beyond_those_A": 3.12, "Voronoi_volume_A3": 15.5, "Bader_charge_e": 0.28}, "top_over_its_two_ends_eV": {"r²SCAN": [2.2, 1.55]}, "top_over_the_lowest_form_eV": {"r²SCAN": 2.26}}], "lowest_route_along_[1-10]": {"hops_in_a_repeat": 2, "repeat_A": {"[1-10]": 4.46, "[33-2]": 0.0}, "highest_hop": 1, "migration_barrier_eV": {"r²SCAN": 2.1, "PBEsol": 2.07, "RPBE": 1.99}}, "lowest_route_along_[33-2]": {"hops_in_a_repeat": 13, "repeat_A": {"[1-10]": 2.23, "[33-2]": 7.39}, "highest_hop": 2, "migration_barrier_eV": {"r²SCAN": 2.26, "PBEsol": 2.21, "RPBE": 2.16}}}], "result": {"in the perfect crystal": {"carried_in_r²SCAN_by": "Ta in place of Mo, with one Mo vacancy", "activation_energy_eV": {"r²SCAN": 4.49, "PBEsol": 4.29, "RPBE": 4.02}}, "along [1-10]": {"carried_in_r²SCAN_by": "Ta as an interstitial, or on a site beside an interstitial Mo atom", "activation_energy_eV": {"r²SCAN": 3.4, "PBEsol": 3.4, "RPBE": 3.25}}, "along [33-2]": {"carried_in_r²SCAN_by": "Ta as an interstitial, or on a site beside an interstitial Mo atom", "activation_energy_eV": {"r²SCAN": 3.57, "PBEsol": 3.55, "RPBE": 3.41}}, "segregation_energy_eV_negative_if_bound": {"r²SCAN": -0.42, "PBEsol": -0.42, "RPBE": -0.4}, "easiest_top_over_the_lowest_state_in_the_perfect_crystal_eV": {"r²SCAN": 2.99, "PBEsol": 2.99, "RPBE": 2.85}, "easiest_direction_less_the_perfect_crystal_eV": {"r²SCAN": -1.08, "PBEsol": -0.89, "RPBE": -0.77}, "agreement": "The methods agree on the sign. In r²SCAN, PBEsol and RPBE the activation energy is lower along the boundary. They span 0.31 eV, or 29% of the largest.", "with_the_segregation_energy_counted": {"about": "That difference plus the segregation energy is the change in the activation energy of the flux of Ta, while it's dilute and in equilibrium with the perfect crystal. A strongly bound one soon fills its sites, and then gains less.", "easiest_direction_less_the_perfect_crystal_eV": {"r²SCAN": -1.5, "PBEsol": -1.31, "RPBE": -1.17}, "agreement": "The methods agree on the sign. In r²SCAN, PBEsol and RPBE that flux has a lower activation energy along the boundary. They span 0.33 eV, or 22% of the largest."}, "log10_rates": {"about": "The common logarithm of (kT/h) exp(−E/kT), per second, with that activation energy as E. The prefactor is assumed, and entropies and correlation are left out, so it may be off by a few powers of ten.", "at_100_C": {"easiest direction": {"r²SCAN": -33.0, "PBEsol": -33.0, "RPBE": -31.0, "spread": 2.0}, "perfect crystal": {"r²SCAN": -47.8, "PBEsol": -45.1, "RPBE": -41.4, "spread": 6.4}}, "at_400_C": {"easiest direction": {"r²SCAN": -12.3, "PBEsol": -12.3, "RPBE": -11.2, "spread": 1.1}, "perfect crystal": {"r²SCAN": -20.5, "PBEsol": -19.0, "RPBE": -17.0, "spread": 3.5}}}}, "structures": {"of": "Ta as an interstitial, or on a site beside an interstitial Mo atom, at the boundary, relaxed in r²SCAN", "cell_A": [[6.6838, 7.3892, 0.0], [-6.6838, 7.3892, 0.0], [0.0, 0.0, 27.1508]], "boundary_at_z_A": 13.58, "symbols": "Mo Mo Mo Mo Mo Mo Mo Mo Mo Mo Mo Mo Mo Mo Mo Mo Mo Mo Mo Mo Mo Mo Mo Mo Mo Mo Mo Mo Mo Mo Mo Mo Mo Mo Mo Mo Mo Mo Mo Mo Mo Mo Mo Mo Mo Mo Mo Mo Mo Mo Mo Mo Mo Mo Mo Mo Mo Mo Mo Mo Mo Mo Mo Mo Mo Mo Mo Mo Mo Mo Mo Mo Mo Mo Mo Mo Mo Mo Mo Mo Mo Mo Mo Mo Mo Mo Mo Mo Mo Mo Mo Mo Mo Mo Mo Mo Mo Mo Mo Mo Mo Mo Mo Mo Mo Mo Mo Mo Mo Mo Mo Mo Mo Mo Mo Mo Mo Mo Mo Mo Mo Mo Mo Mo Mo Mo Mo Mo Mo Mo Mo Mo Mo Mo Mo Mo Mo Mo Mo Mo Mo Mo Mo Mo Mo Mo Mo Mo Mo Mo Mo Mo Mo Mo Mo Mo Mo Mo Mo Mo Mo Mo Mo Mo Mo Mo Mo Mo Ta", "lowest_form_A": [[-1.11, 7.18, 0.16], [-1.11, 4.39, 0.2], [3.34, 1.75, 0.41], [1.11, 6.43, 1.46], [1.11, 3.72, 1.67], [1.11, 1.04, 25.18], [1.11, 3.63, 25.9], [1.11, 6.36, 26.04], [-3.34, 14.56, 0.16], [-3.34, 11.78, 0.2], [1.11, 9.14, 0.41], [-1.11, 13.82, 1.46], [-1.11, 11.11, 1.67], [-1.11, 8.43, 25.18], [-1.11, 11.02, 25.9], [-1.11, 13.75, 26.04], [1.11, 14.56, 0.16], [1.11, 11.78, 0.2], [5.57, 9.14, 0.41], [3.34, 13.82, 1.46], [3.34, 11.11, 1.67], [3.34, 8.43, 25.18], [3.34, 11.02, 25.9], [3.34, 13.75, 26.04], [1.12, 1.14, 2.27], [-1.11, 5.72, 2.74], [3.34, 3.08, 3.08], [3.34, 0.42, 3.64], [1.12, 5.06, 4.13], [1.12, 2.42, 4.55], [-1.11, 7.11, 5.06], [-1.11, 4.42, 5.53], [3.35, 1.76, 5.97], [1.11, 6.45, 6.46], [1.11, 3.76, 6.95], [1.13, 1.09, 7.41], [-1.12, 5.75, 7.91], [3.35, 3.12, 8.37], [3.35, 0.47, 8.78], [1.1, 5.08, 9.32], [-1.11, 7.12, 10.18], [-1.24, 4.36, 11.0], [3.35, 1.85, 11.16], [0.95, 6.32, 11.56], [1.09, 3.76, 12.32], [1.14, 1.06, 12.44], [3.34, 0.22, 13.71], [3.33, 2.94, 13.82], [1.11, 2.48, 9.79], [1.1, 0.95, 15.04], [1.1, 3.63, 15.32], [1.13, 6.29, 15.88], [3.33, 1.62, 16.36], [-1.09, 4.3, 16.75], [-1.12, 6.97, 17.26], [1.12, 2.3, 17.76], [1.11, 4.97, 18.2], [3.34, 0.27, 18.69], [3.34, 2.96, 19.16], [-1.12, 5.64, 19.62], [1.11, 0.94, 20.1], [1.11, 3.64, 20.58], [1.11, 6.32, 21.06], [3.34, 1.64, 21.54], [-1.12, 4.3, 21.99], [-1.11, 6.98, 22.45], [1.11, 2.31, 22.96], [1.11, 4.93, 23.4], [3.34, 0.31, 23.84], [3.34, 2.97, 24.49], [-1.12, 5.62, 24.78], [-1.11, 8.53, 2.27], [-3.34, 13.12, 2.74], [1.12, 10.47, 3.08], [1.12, 7.8, 3.64], [-1.11, 12.45, 4.13], [-1.11, 9.81, 4.55], [-3.34, 14.5, 5.04], [-3.34, 11.81, 5.52], [1.12, 9.15, 5.98], [-1.1, 13.84, 6.46], [-1.1, 11.15, 6.95], [-1.12, 8.48, 7.41], [-3.34, 13.14, 7.86], [1.12, 10.48, 8.38], [1.09, 7.8, 8.79], [-1.09, 12.48, 9.32], [-1.09, 9.88, 9.79], [-3.33, 14.51, 10.03], [-3.34, 11.86, 10.86], [1.13, 9.12, 11.16], [-0.92, 13.7, 11.55], [-1.09, 11.16, 12.33], [-1.13, 8.48, 12.45], [1.14, 7.74, 13.71], [1.02, 10.4, 13.87], [-3.36, 12.92, 14.42], [-1.11, 8.36, 15.05], [-1.13, 11.02, 15.32], [-1.13, 13.68, 15.87], [1.12, 9.04, 16.38], [-3.35, 11.66, 16.76], [-3.35, 14.36, 17.28], [-1.12, 9.7, 17.77], [-1.12, 12.36, 18.2], [1.11, 7.67, 18.7], [1.11, 10.36, 19.17], [-3.35, 13.03, 19.62], [-1.12, 8.33, 20.1], [-1.12, 11.03, 20.58], [-1.12, 13.71, 21.06], [1.11, 9.03, 21.54], [-3.34, 11.69, 22.0], [-3.34, 14.37, 22.45], [-1.12, 9.7, 22.96], [-1.12, 12.32, 23.4], [1.11, 7.7, 23.85], [1.11, 10.36, 24.48], [-3.34, 13.01, 24.78], [3.34, 8.53, 2.27], [1.12, 13.12, 2.74], [5.57, 10.47, 3.08], [5.57, 7.8, 3.64], [3.34, 12.45, 4.13], [3.34, 9.81, 4.55], [1.12, 14.5, 5.06], [1.12, 11.81, 5.53], [5.58, 9.15, 5.98], [3.35, 13.84, 6.46], [3.35, 11.14, 6.94], [3.35, 8.49, 7.37], [1.13, 13.14, 7.9], [5.58, 10.48, 8.38], [5.61, 7.8, 8.78], [3.35, 12.47, 9.31], [3.35, 9.83, 9.75], [1.14, 14.51, 10.18], [1.25, 11.77, 10.99], [3.34, 9.65, 12.57], [3.38, 13.93, 11.44], [3.29, 12.14, 13.11], [3.35, 7.06, 12.46], [5.54, 7.71, 13.7], [5.64, 10.36, 13.86], [0.98, 13.05, 14.19], [3.34, 8.4, 15.04], [3.35, 11.03, 15.4], [3.34, 13.65, 15.9], [5.56, 9.03, 16.38], [1.09, 11.7, 16.74], [1.11, 14.36, 17.27], [3.34, 9.71, 17.77], [3.34, 12.37, 18.21], [5.56, 7.67, 18.7], [5.57, 10.36, 19.17], [1.11, 13.03, 19.61], [3.34, 8.34, 20.1], [3.34, 11.03, 20.58], [3.34, 13.71, 21.06], [5.57, 9.03, 21.54], [1.11, 11.69, 22.0], [1.11, 14.37, 22.45], [3.34, 9.7, 22.96], [3.34, 12.32, 23.4], [5.57, 7.69, 23.84], [5.57, 10.36, 24.49], [1.11, 13.01, 24.78], [-1.12, 1.72, 11.16], [-0.98, 5.67, 14.06]], "top_of_the_easiest_route_A": [[-1.11, 7.18, 0.16], [-1.11, 4.39, 0.2], [3.34, 1.75, 0.41], [1.11, 6.43, 1.46], [1.11, 3.72, 1.67], [1.11, 1.04, 25.18], [1.11, 3.63, 25.9], [1.11, 6.36, 26.04], [-3.34, 14.56, 0.16], [-3.34, 11.78, 0.2], [1.11, 9.14, 0.41], [-1.11, 13.82, 1.46], [-1.11, 11.11, 1.67], [-1.11, 8.43, 25.18], [-1.11, 11.02, 25.9], [-1.11, 13.75, 26.04], [1.11, 14.56, 0.16], [1.11, 11.78, 0.2], [5.57, 9.14, 0.41], [3.34, 13.82, 1.46], [3.34, 11.11, 1.67], [3.34, 8.43, 25.18], [3.34, 11.02, 25.9], [3.34, 13.75, 26.04], [1.12, 1.13, 2.27], [-1.11, 5.72, 2.74], [3.34, 3.08, 3.07], [3.34, 0.41, 3.64], [1.11, 5.05, 4.13], [1.12, 2.41, 4.55], [-1.11, 7.09, 5.05], [-1.11, 4.4, 5.52], [3.34, 1.75, 5.96], [1.11, 6.43, 6.45], [1.12, 3.74, 6.94], [1.12, 1.06, 7.41], [-1.12, 5.74, 7.89], [3.34, 3.1, 8.35], [3.34, 0.43, 8.78], [1.11, 5.09, 9.34], [1.12, 2.46, 9.77], [-1.12, 7.1, 10.19], [-1.11, 4.42, 10.82], [3.34, 1.85, 11.15], [1.08, 6.36, 11.6], [1.09, 3.79, 12.33], [1.12, 1.07, 12.44], [3.34, 0.42, 13.73], [3.34, 3.05, 13.8], [-0.89, 5.74, 14.29], [1.12, 1.03, 15.06], [1.13, 3.67, 15.31], [1.13, 6.29, 15.88], [3.34, 1.7, 16.4], [-1.1, 4.33, 16.75], [-1.11, 7.01, 17.29], [1.12, 2.34, 17.78], [1.12, 4.99, 18.19], [3.34, 0.3, 18.71], [3.34, 2.99, 19.18], [-1.11, 5.66, 19.62], [1.11, 0.96, 20.11], [1.12, 3.66, 20.58], [1.11, 6.34, 21.06], [3.34, 1.65, 21.54], [-1.11, 4.31, 22.0], [-1.11, 6.99, 22.45], [1.11, 2.32, 22.96], [1.11, 4.94, 23.4], [3.34, 0.31, 23.85], [3.34, 2.98, 24.49], [-1.11, 5.62, 24.78], [-1.11, 8.52, 2.27], [-3.34, 13.11, 2.74], [1.11, 10.47, 3.07], [1.11, 7.8, 3.64], [-1.11, 12.44, 4.13], [-1.11, 9.8, 4.55], [-3.34, 14.48, 5.05], [-3.34, 11.8, 5.52], [1.11, 9.13, 5.97], [-1.11, 13.82, 6.45], [-1.11, 11.13, 6.94], [-1.12, 8.45, 7.41], [-3.34, 13.12, 7.9], [1.1, 10.46, 8.35], [1.1, 7.77, 8.8], [-1.11, 12.48, 9.34], [-1.12, 9.85, 9.77], [-3.34, 14.44, 10.2], [-3.34, 11.82, 10.89], [1.07, 9.12, 11.13], [-1.08, 13.75, 11.6], [-1.09, 11.18, 12.33], [-1.11, 8.46, 12.44], [1.11, 7.72, 13.72], [1.11, 10.44, 13.78], [-3.34, 13.07, 14.11], [-1.12, 8.41, 15.06], [-1.13, 11.06, 15.31], [-1.13, 13.68, 15.88], [1.1, 9.06, 16.37], [-3.34, 11.72, 16.7], [-3.34, 14.39, 17.27], [-1.12, 9.73, 17.78], [-1.12, 12.38, 18.19], [1.11, 7.69, 18.69], [1.11, 10.38, 19.17], [-3.34, 13.04, 19.61], [-1.11, 8.35, 20.11], [-1.12, 11.04, 20.58], [-1.12, 13.72, 21.06], [1.11, 9.04, 21.54], [-3.34, 11.7, 22.0], [-3.34, 14.38, 22.45], [-1.12, 9.71, 22.96], [-1.12, 12.33, 23.4], [1.11, 7.7, 23.85], [1.11, 10.37, 24.49], [-3.34, 13.01, 24.78], [3.34, 8.52, 2.27], [1.11, 13.11, 2.74], [5.57, 10.46, 3.07], [5.57, 7.8, 3.64], [3.34, 12.44, 4.12], [3.34, 9.8, 4.55], [1.12, 14.48, 5.05], [1.11, 11.79, 5.52], [5.58, 9.13, 5.97], [3.34, 13.82, 6.45], [3.34, 11.12, 6.92], [3.34, 8.43, 7.39], [1.12, 13.13, 7.89], [5.58, 10.46, 8.35], [5.59, 7.77, 8.8], [3.34, 12.45, 9.27], [3.34, 9.73, 9.66], [1.12, 14.49, 10.19], [1.12, 11.81, 10.83], [5.62, 9.12, 11.13], [3.35, 13.89, 11.41], [3.35, 10.77, 11.88], [3.34, 8.26, 12.43], [5.58, 7.72, 13.72], [5.58, 10.45, 13.78], [0.87, 13.14, 14.3], [3.34, 8.35, 15.05], [3.34, 10.96, 15.48], [3.34, 13.76, 15.97], [5.58, 9.06, 16.37], [1.1, 11.72, 16.75], [1.1, 14.4, 17.3], [3.34, 9.71, 17.79], [3.34, 12.38, 18.22], [5.57, 7.69, 18.69], [5.57, 10.38, 19.17], [1.11, 13.05, 19.62], [3.34, 8.35, 20.1], [3.34, 11.04, 20.59], [3.34, 13.73, 21.06], [5.57, 9.04, 21.54], [1.11, 11.7, 22.0], [1.11, 14.38, 22.45], [3.34, 9.71, 22.96], [3.34, 12.33, 23.41], [5.57, 7.7, 23.85], [5.57, 10.37, 24.49], [1.11, 13.01, 24.78], [-3.36, 5.12, 13.54]]}, "notes_on_the_results": {"doubts": ["For Ta as an interstitial, or on a site beside an interstitial Mo atom, at the boundary: its highest hop along [33-2] moves 5 atoms at once, by 10.0 Å in all, in a cell only 10.0 Å wide, so its barrier may depend on that width."]}, "run_times": ["search for forms and paths on the learned potential PET-MAD, 24 runs (127 to 169 atoms): 2 to 3,267 s each on 8 vCPUs (AMD EPYC, Intel Xeon).", "search for forms and paths on the learned potential PET-MAD, 2 runs (167 to 169 atoms): 3,210 to 5,813 s each on 16 vCPUs (AMD EPYC, Intel Xeon).", "force constants on the learned potential PET-MAD, from which DFT's optimiser starts, 22 runs (167 to 169 atoms): 42 to 231 s each on 8 vCPUs (AMD EPYC, Intel Xeon).", "r²SCAN relaxations of forms, paths and saddles in the DFT code, 27 runs (167 to 169 atoms): 17 to 193 s each on one H100.", "r²SCAN single point, with a search for lower electronic states, in the DFT code, 25 runs (127 to 169 atoms): 33 to 82 s each on one H100.", "PBEsol stresses of the perfect crystal, for its lattice, in the DFT code (1 atoms): 5 s on 16 vCPUs (AMD EPYC).", "PBEsol single point, with a search for lower electronic states, in the DFT code, 15 runs (127 to 169 atoms): 22 to 33 s each on one H100.", "RPBE stresses of the perfect crystal, for its lattice, in the DFT code (1 atoms): 4 s on 16 vCPUs (AMD EPYC).", "RPBE single point, with a search for lower electronic states, in the DFT code, 15 runs (127 to 169 atoms): 17 to 33 s each on one H100.", "r²SCAN single point, with a search for lower electronic states, in the DFT code (168 atoms): 50 s on one H200.", "PBEsol single point, with a search for lower electronic states, in the DFT code (168 atoms): 21 s on one H200.", "RPBE single point, with a search for lower electronic states, in the DFT code (168 atoms): 23 s on one H200.", "r²SCAN relaxations of forms, paths and saddles in the DFT code, 8 runs (127 to 128 atoms): 218 to 1,618 s each on 8 vCPUs (AMD EPYC, AMD EPYC 9755, Intel Xeon 6975P-C).", "r²SCAN single point, with a search for lower electronic states, in the DFT code (128 atoms): 265 s on 16 vCPUs (AMD EPYC).", "PBEsol single point, with a search for lower electronic states, in the DFT code (128 atoms): 143 s on 16 vCPUs (AMD EPYC).", "RPBE single point, with a search for lower electronic states, in the DFT code (128 atoms): 108 s on 16 vCPUs (AMD EPYC)."]}